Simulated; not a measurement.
{"formula": "Tl2HgZrCl6", "space_group": "R3", "property": "orbital make-up of the electronic states", "method": {"name": "r²SCAN+rVV10, with Löwdin's projections of the states", "program": "our DFT code", "known_error": "In our tests on 61 crystals, our DFT code and VASP agreed within 0.05 eV on a centre and 1 point on a share nine times in ten, but another choice of orbitals often changes a share by 10 to 60% of itself, and typically moves a centre by 0.1 eV, or by 0.3 for an early metal's d and 0.7 for a metal's p."}, "notes": ["Our DFT code projects the states on free atoms' orbitals, made orthogonal by Löwdin's method, and our own script averages over energy, so counts and shares are approximate.", "A shell's centre is the mean energy of the middle 80% of its filled states, over all its element's atoms, and its marks are the means around their 10% and 90% points. Its count includes its share of the bonds, so a formally empty shell has one too.", "Energies are from the valence-band top, and states are counted down to −17 eV. A shell may have gaps between its marks, so its centre is a mean and needn't be a level. Weight in a distant band can pull a mark far out, and the centre too.", "The shares of the highest filled and the lowest empty state are means over any states that are degenerate with them. Those within 0.3 eV can differ, since a flatter band nearby can outweigh that state.", "These states are calculated without spin–orbit coupling, which would split Hg 5d and Tl 6p.", "The remaining notes are on the crystal's structure and ground state.", "The gap of a halide in r²SCAN+rVV10 is typically 25 to 35% too narrow, by our tests."], "caution": "Some of these results are doubtful; see the notes after them.", "values": {"filled_shells": {"Tl 6s": {"electrons_per_atom": 2.0, "centre_eV": -3.05, "lower_mark_eV": -4.7, "upper_mark_eV": -0.4}, "Tl 6p": {"electrons_per_atom": 0.8, "centre_eV": null, "lower_mark_eV": null, "upper_mark_eV": -0.9}, "Hg 5d": {"electrons_per_atom": 10.0, "centre_eV": -3.92, "lower_mark_eV": -4.0, "upper_mark_eV": -3.9}, "Zr 4d": {"electrons_per_atom": 2.4, "centre_eV": null, "lower_mark_eV": null, "upper_mark_eV": -1.9}, "Cl 3p": {"electrons_per_atom": 5.4, "centre_eV": -2.01, "lower_mark_eV": -3.5, "upper_mark_eV": -0.9}}, "shares_within_0.3_eV_of_the_valence_band_top_percent": {"Cl 3p": 24, "Tl 6s": 15, "Tl 6p": 4, "Zr 4d": 1, "the rest": 55}, "shares_within_0.3_eV_of_the_conduction_band_bottom_percent": {"Zr 4d": 73, "Cl 3p": 14, "Tl 6p": 8, "the rest": 5}, "shares_of_the_highest_filled_state_percent": {"Cl 3p": 26, "Tl 6s": 16, "Tl 6p": 2, "Zr 4d": 2, "the rest": 54}, "shares_of_the_lowest_empty_state_percent": {"Zr 4d": 69, "Cl 3p": 12, "Tl 6p": 12, "the rest": 7}}, "structure": {"cell": {"a": 7.071, "c": 22.915}, "sites": [["Tl", "3a", 0, 0, 0], ["Tl", "3a", 0, 0, 0.4566], ["Hg", "3a", 0, 0, 0.1506], ["Zr", "3a", 0, 0, 0.6269], ["Cl", "9b", 0.1086, 0.7855, 0.564], ["Cl", "9b", 0.1218, 0.3433, 0.356]], "relaxed_in": "r²SCAN+rVV10", "starting_structure": "a calculated one from the Alexandria database"}, "ground_state": {"method": "r²SCAN+rVV10", "program": "our DFT code", "energy_above_hull_meV_per_atom": 101, "magnetic_order": "none"}, "notes_on_the_results": {"notes": ["Part of Tl 6p lies far down, among the s bands, which pull its lower mark down to −14.3 eV, and can pull its centre too, which comes out at −4.50 eV, so neither is given as a value.", "Part of Zr 4d lies far down, among the s bands, which pull its lower mark down to −12.5 eV, and can pull its centre too, which comes out at −3.77 eV, so neither is given as a value.", "The rest of the states lies in shells that aren't named, such as most elements' outer s, or in no orbital, as between the atoms. At the valence-band top it is so large that the named shells are a poor description. Most metals' empty p shells aren't projected on, so their neighbours' counts and shares take in part of that weight.", "The remaining notes are on the crystal's structure and ground state.", "The crystal's relaxation moved far from the starting structure."]}, "run_times": {"this_property": ["Our DFT code, r²SCAN+rVV10 single point with density of states (10 atoms, 5×5×5 k-mesh, 10×10×10 k-mesh for the density of states): 54 s on 16 vCPUs (Intel Xeon)."]}}